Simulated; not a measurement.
{"formula": "Rb2HoTmS4", "space_group": "P2/m", "property": "refractive index and optical absorption", "method": {"name": "r²SCAN+rVV10 by independent particles, moved to HSE06's gap, without excitons, local fields, phonons or spin–orbit coupling", "program": "our DFT code", "known_error": "We have no test with 4f electrons held in the core, and in our tests on 54 other crystals with direct gaps over 1.2 eV, it missed the refractive index measured below the gap by 3% on average."}, "notes": ["The 4f electrons of Ho and Tm are held in the core, so every transition from or to them is missing, and the real crystal can absorb light below these onsets.", "The onsets share the error of HSE06's gap. In our tests on six semiconductors with 4f electrons in the core, HSE06's gap was narrower than the measured one, mostly an edge of absorption, by 0.35 eV on average and by up to 0.6.", "The remaining notes are on the crystal's structure and ground state.", "Ho and Tm are calculated as trivalent, with their 4f electrons held in the core, so those moments and levels are left out. Their PAW files are pslibrary's, regenerated with an added f projector that was set by agreement with VASP.", "Tm's empty 4f level may really lie below the conduction band, and narrow the gap.", "The gap in r²SCAN+rVV10 is usually too narrow, unless a real 4f level lies inside it."], "values": {"refractive_index_at_long_wavelengths": 2.15, "electronic_permittivity": 4.63, "refractive_index_at_589_nm": 2.25, "refractive_index_at_589_nm_by_polarisation": {"perpendicular to the ab plane": 2.18, "along b": 2.28, "along a": 2.28}, "birefringence_at_long_wavelengths": 0.081, "birefringence_at_589_nm": 0.101, "abbe_number": 16, "onset_of_direct_absorption_at_1_per_μm_eV": 3.92, "onset_above_band_gap_eV": 0.7, "onset_of_direct_absorption_at_10_per_μm_eV": 3.99, "direct_absorption_at_589_nm_per_μm": 0, "efficiency_of_an_ideal_solar_cell_0.5_μm_thick_by_direct_absorption_percent": 0.1}, "structure": {"cell": {"a": 6.923, "b": 3.997, "c": 7.945, "beta": 106.88}, "sites": [["Rb", "1a", 0, 0, 0], ["Rb", "1e", 0.5, 0.5, 0], ["Ho", "1f", 0, 0.5, 0.5], ["Tm", "1g", 0.5, 0, 0.5], ["S", "2m", 0.2329, 0, 0.6925], ["S", "2n", 0.2714, 0.5, 0.3084]], "relaxed_in": "r²SCAN+rVV10", "starting_structure": "a calculated one from the Alexandria database"}, "ground_state": {"method": "r²SCAN+rVV10", "program": "our DFT code", "energy_above_hull_meV_per_atom": 0, "magnetic_order_without_4f_moments": "none"}, "notes_on_the_results": {"notes": ["Every transition is moved up by 0.59 eV, which makes the least direct gap 3.22 eV, as in HSE06. That is also its band gap.", "The transition across r²SCAN+rVV10's least direct gap, at Γ, is forbidden or nearly so: its Kane energy 2|p|²/m is under 0.01 eV. The first transition at that point whose mean Kane energy is 1 eV or more lies 0.74 eV higher.", "Direct absorption that is under 1 per μm, but can still matter in a thick piece, begins at the least direct gap of 3.22 eV.", "The polarisations' onsets lie close together: their spread, from where one reaches 1 per μm to where all do, is 0.01 eV.", "Up to 10 eV, the mean ε₂, smoothed by 0.1 eV, has peaks of 6.8 at 4.7 eV, 7.1 at 7.2 eV and 7.2 at 8.1 eV."]}, "run_times": {"this_property": ["Our DFT code, HSE06 single point with band energies (8 atoms, 50 k-points, bands at 3 k-points): 50 s on 16 vCPUs (Intel Xeon).", "Our DFT code, r²SCAN+rVV10 single point with independent-particle optics (8 atoms, 80 k-points, 81 bands, k·p interpolation between the k-points): 43 s on 4 vCPUs (AMD EPYC).", "Our DFT code, r²SCAN+rVV10 single point with independent-particle optics (8 atoms, 80 k-points, 1 k-point for the optics, 28 empty bands): 19 s on 4 vCPUs (AMD EPYC).", "Together these used 17 vCPU-minutes."]}}